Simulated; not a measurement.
{"formula": "SrZn4Ga2", "space_group": "Cmmm", "property": "electric field gradients and quadrupole couplings", "method": {"name": "r²SCAN", "program": "dft", "known_error": "In our tests on 74 crystals, 83 quadrupole couplings of various elements lay typically 10% from the measured ones, and within 25% four times in five, though small ones can be far off."}, "notes": ["The gradients are for atoms at rest. Vzz is the tensor's principal value of largest size. A coupling is the size of eQVzz/h, for the isotope's tabulated quadrupole moment Q (Stone, IAEA, INDC(NDS)-0833, 2021). A site's number counts its element's sites in the structure's order."], "caution": "Some of these results are doubtful; see the notes after them.", "values": {"sites": {"Sr": {"Vzz_1e21_V_per_m2": 1.6, "asymmetry": 0.37, "isotope": "87Sr", "quadrupole_coupling_size_MHz": 11.8, "highest_NQR_line_MHz": 1.94}, "Zn1": {"Vzz_1e21_V_per_m2": 3.0, "asymmetry": 0.47, "isotope": "67Zn", "quadrupole_coupling_size_MHz": 8.86, "highest_NQR_line_MHz": 2.56}, "Zn2": {"Vzz_1e21_V_per_m2": 2.23, "asymmetry": 0.39, "isotope": "67Zn", "quadrupole_coupling_size_MHz": 6.59, "highest_NQR_line_MHz": 1.92}, "Ga": {"Vzz_1e21_V_per_m2": 3.15, "asymmetry": 0.22, "Vzz_axis": "along b (towards a neighbouring Ga)", "isotope": "69Ga", "quadrupole_coupling_size_MHz": 13.0, "highest_NQR_line_MHz": 6.56}}}, "structure": {"cell": {"a": 4.253, "b": 14.259, "c": 4.241}, "sites": [["Sr", "2a", 0, 0, 0], ["Zn", "4i", 0, 0.3081, 0], ["Zn", "4j", 0, 0.1896, 0.5], ["Ga", "4j", 0, 0.4089, 0.5]], "relaxed_in": "r²SCAN", "starting_structure": "a calculated one from the Alexandria database"}, "ground_state": {"method": "r²SCAN", "program": "dft", "energy_above_hull_meV_per_atom": 68, "magnetic_order": "none"}, "notes_on_the_results": {"notes": ["By Löwdin's projections, Ga's p orbital along the axis of Vzz holds 0.93 electrons, and the two across it 1.02 each on average. These counts move charge from anions to cations, so they compare only between sites with like neighbours, and to about 0.03 electron. In our tests an imbalance of under 0.2 electron followed the gradient poorly.", "At Sr, Zn1 and Zn2, a coarser mesh of k-points may change the gradient by up to a quarter, or by 0.04 × 10²¹ V/m² where it is small."]}, "run_times": {"this_property": ["r²SCAN single point with electric field gradients, 2 runs (7 atoms): 13 s (1,500 k-points) and 20 s (3,200 k-points) on 16 vCPUs (AMD EPYC).", "r²SCAN single point (7 atoms, 672 k-points): 33 s on 4 vCPUs (AMD EPYC).", "Together these used 11 vCPU-minutes."]}}